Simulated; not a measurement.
{"formula": "LaPdGa2", "space_group": "Cmmm", "property": "electric field gradients and quadrupole couplings", "method": {"name": "r²SCAN", "program": "our DFT code", "known_error": "In our tests on 74 crystals, 83 quadrupole couplings of various elements lay typically 10% from the measured ones, and within 25% four times in five, though small ones can be far off."}, "notes": ["The gradients are for atoms at rest. Vzz is the tensor's principal value of largest size. A coupling is the size of eQVzz/h, for the isotope's tabulated quadrupole moment Q (Stone, IAEA, INDC(NDS)-0833, 2021). A site's number counts its element's sites in the structure's order.", "The gradient at Pd is what is left of large parts that cancel. In our repeats of gradients over 0.3 × 10²¹ V/m² that passed our other checks, our DFT code's and VASP's sizes differed by over a quarter at 3 of 36 sites of Pd and 12 of 55 of Pt."], "caution": "Some of these results are doubtful; see the notes after them.", "structure": {"cell": {"a": 4.295, "b": 18.336, "c": 4.338}, "sites": [["La", "4i", 0, 0.3565, 0], ["Pd", "4j", 0, 0.0771, 0.5], ["Ga", "2a", 0, 0, 0], ["Ga", "2c", 0.5, 0, 0.5], ["Ga", "4j", 0, 0.2141, 0.5]], "relaxed_in": "r²SCAN", "starting_structure": "a calculated one from the Open Quantum Materials Database"}, "values": {"sites": {"La": {"Vzz_1e21_V_per_m2": 4.02, "asymmetry": 0.16, "isotope": "139La", "quadrupole_coupling_size_MHz": 20.0, "highest_NQR_line_MHz": 4.28}, "Pd": {"Vzz_1e21_V_per_m2": -5.76, "asymmetry": 0.15, "isotope": "105Pd", "quadrupole_coupling_size_MHz": 92.0, "highest_NQR_line_MHz": 27.5}, "Ga1": {"Vzz_1e21_V_per_m2": 8.39, "asymmetry": 0.23, "Vzz_axis": "along a", "isotope": "69Ga", "quadrupole_coupling_size_MHz": 34.7, "highest_NQR_line_MHz": 17.5}, "Ga2": {"Vzz_1e21_V_per_m2": 8.16, "asymmetry": 0.11, "Vzz_axis": "along c", "isotope": "69Ga", "quadrupole_coupling_size_MHz": 33.8, "highest_NQR_line_MHz": 16.9}, "Ga3": {"Vzz_1e21_V_per_m2": 4.02, "asymmetry": 0.95, "Vzz_axis": "along c", "isotope": "69Ga", "quadrupole_coupling_size_MHz": 16.6, "highest_NQR_line_MHz": 9.47}}}, "ground_state": {"method": "r²SCAN", "program": "our DFT code", "energy_above_hull_meV_per_atom": 30, "magnetic_order": "none"}, "notes_on_the_results": {"notes": ["By Löwdin's projections, Ga1's p orbital along the axis of Vzz holds 0.64 electrons, and the two across it 0.79 each on average; Ga2's p orbital along the axis of Vzz holds 0.64 electrons, and the two across it 0.78 each on average; Ga3's p orbital along the axis of Vzz holds 0.79 electrons, and the two across it 0.79 each on average. These counts move charge from anions to cations, so they compare only between sites with like neighbours, and to about 0.03 electron. In our tests an imbalance of under 0.2 electron followed the gradient poorly.", "At La and Pd, a coarser mesh of k-points may change the gradient by up to a quarter, or by 0.04 × 10²¹ V/m² where it is small.", "Where the asymmetry is near 1, Vzz's sign and axis say little."]}, "run_times": {"this_property": ["Our DFT code, r²SCAN single point with electric field gradients, 2 runs (8 atoms): 13 s (1,200 k-points) and 25 s (2,560 k-points) on 16 vCPUs (AMD EPYC).", "Our DFT code, r²SCAN single point (8 atoms, 540 k-points): 48 s on 4 vCPUs (Intel Xeon).", "Together these used 13 vCPU-minutes."]}}